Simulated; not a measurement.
{"formula": "ZrTiN", "space_group": "C2/m", "property": "magnetic moments under pressure", "method": {"name": "r²SCAN, from cells of slightly less and more volume with the shape and atoms relaxed, at 0 K", "program": "dft", "known_error": "In our tests of r²SCAN on three strongly magnetic metals, the net moment's fall with pressure was within 12% of the measured one in two of them, but three times too small in YFe₂, and in 29 crystals whose d ln m/d ln V was 1 or more, another meta-GGA found no magnetic order in half, and typically differed by a factor of two in the rest."}, "caution": "The crystal's structure or ground state is in some doubt; see the notes after the results.", "values": {"log_moment_slope_with_log_volume": -4.96, "hydrostatic_bulk_modulus_GPa": 167}, "structure": {"cell": {"a": 11.296, "b": 3.152, "c": 5.405, "beta": 116.18}, "sites": [["Zr", "4i", 0.1202, 0, 0.303], ["Ti", "4i", 0.3601, 0, 0.1863], ["N", "4i", 0.2486, 0, 0.762]], "relaxed_in": "r²SCAN", "starting_structure": "a calculated one from the Alexandria database"}, "ground_state": {"method": "r²SCAN", "program": "dft", "energy_above_hull_meV_per_atom": 61, "magnetic_order": "ferromagnetic", "kind_of_order_is_decided_in_this_method": false}, "notes_on_the_results": {"notes": ["With 2% less and more volume (steps of 0.02 in ln V), and the shape and atoms relaxed, in the same magnetic order, the pressure changes by +3.46 and −3.20 GPa, which is a bulk modulus of 167 GPa. Each 1% of volume changes a by 0.32%, b by 0.32% and c by 0.34%, and the angles too.", "The integral of the spin density's size, which is 0.10 μB per atom, changes by +10.69% when squeezed and by −9.16% when stretched, so d ln m/d ln V is −4.96. The net moment changes by +0.032 and −0.027 μB per formula unit.", "The remaining notes are on the crystal's structure and ground state.", "The magnetic order is undecided, since the lowest states are too close to rank with confidence. DFT often gives a metal weak moments that the real one lacks, so this one's may not be real."]}, "run_times": {"this_property": ["r²SCAN relaxation in a fixed cell, 7 runs (6 atoms, 1,125 k-points, spin-polarised): from 23 s (2 steps) to 39 s (4 steps) on 16 vCPUs (AMD EPYC), summing to 3.6 min."]}}